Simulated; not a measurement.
{"formula": "ZrCoIrGa", "space_group": "F-43m", "property": "relaxed structure and formation energy", "method": {"name": "r²SCAN", "program": "dft", "known_error": "On magnetic metals in our tests, it missed measured formation enthalpies by 0.08 eV per atom and volumes by 2% on average. Its competing phases and elements may have used any of our builds. Put on one zero, their energies agreed within 0.13 meV per atom in nine of ten, but about one magnetic run in fifty ended in another state."}, "notes": ["A learned potential took the relaxation's first steps, and DFT finished it. No distortion of lower symmetry was looked for, except any that an order of spins or orbitals brings, so the crystal may be unstable against one.", "The values with spin–orbit coupling rest on a further run, with no atom moved and the spins started along c. All the others leave it out.", "The hull is built from a list of measured and predicted phases of these elements, in the same method. Most of those were relaxed by a learned potential and then loosely by DFT, which in a few left the potential's cell as it was.", "In our tests the cohesive energies of 22 transition metals missed by 0.4 eV per atom on average, and a compound carries its elements' errors in proportion.", "The states at the Fermi level are averaged over about 0.1 eV.", "Our list of phases has no other structure of this formula, so none was compared.", "r²SCAN puts the magnetic metals Cr, Fe and Co too low in energy beside many of their compounds, so one that has been made can seem unstable, most of all where that element is among its competing phases. In our tests, the formation energies of CoSb, Co₂P, Zr₂Co, HfCo₂, FeGe, FeSi and Cr₃Si lay about 0.1 to 0.2 eV per atom above measured ones, but those of Pt's alloys with Cr or Fe (CrPt₃, FePt, FePt₃ and Fe₃Pt) lay about as far below.", "r²SCAN can give a metal moments that are too large, or that the real one lacks, and can choose the wrong order."], "structure": {"cell": {"a": 6.231}, "sites": [["Zr", "4a", 0, 0, 0], ["Co", "4c", 0.25, 0.25, 0.25], ["Ir", "4d", 0.75, 0.75, 0.75], ["Ga", "4b", 0.5, 0.5, 0.5]], "relaxed_in": "r²SCAN", "before_relaxation": {"source": "a calculated one from the Alexandria database", "space_group": "I-4m2", "cell": {"a": 4.193, "c": 6.926}, "sites": [["Zr", "2a", 0, 0, 0], ["Co", "2c", 0, 0.5, 0.25], ["Ir", "2d", 0, 0.5, 0.75], ["Ga", "2b", 0, 0, 0.5]]}}, "values": {"formation_energy_eV_per_atom": -0.664, "energy_above_hull_meV_per_atom": 35, "cohesive_energy_eV_per_atom": 5.76, "band_gap_eV": 0.0, "states_at_fermi_level_per_eV_per_atom": 0.29, "unenhanced_sommerfeld_coefficient_mJ_per_K2_per_mol_of_atoms": 0.69, "density_g_per_cm3": 11.31, "volume_Å3_per_atom": 15.12, "magnetic_order": "antiferromagnetic", "kind_of_order_is_decided_in_this_method": true, "net_moment_μB_per_formula_unit": 0.0, "formation_energy_with_spin_orbit_eV_per_atom": -0.656, "band_gap_with_spin_orbit_eV": 0.0, "states_at_fermi_level_with_spin_orbit_per_eV_per_atom": 0.28, "dimensions_of_bonding": 3, "is_polar": false, "nearest_neighbours_Å": {"Co–Ga": 2.7, "Zr–Co": 2.7, "Zr–Ir": 2.7}, "neighbours": {"Zr": "4 Co at 2.70 Å, 4 Ir at 2.70 Å and 6 Ga at 3.12 Å", "Co": "4 Zr at 2.70 Å, 4 Ga at 2.70 Å and 6 Ir at 3.12 Å", "Ir": "4 Zr at 2.70 Å, 4 Ga at 2.70 Å and 6 Co at 3.12 Å", "Ga": "4 Co at 2.70 Å, 4 Ir at 2.70 Å and 6 Zr at 3.12 Å"}, "lowest_mixture_of_other_formulas": [{"formula": "ZrIrGa", "space_group": "P-62m", "share_of_atoms": 0.75, "formation_energy_eV_per_atom": -0.932, "structure_is_by_analogy": true}, {"formula": "Co", "share_of_atoms": 0.25}], "energy_above_that_mixture_meV_per_atom": 35}, "notes_on_the_results": {"notes": ["The crystal's relaxation began in space group I-4m2 with 4 atoms in the primitive cell, and ended within 0.03 Å of the higher symmetry of space group F-43m.", "The formation energy is relative to ω-Zr (lower in r²SCAN than its usual form), ferromagnetic fcc Co (lower in r²SCAN than its usual form), fcc Ir and α-Ga.", "Its electrons could fill whole bands, but these overlap the next by at least 1.20 eV."]}, "run_times": {"relaxation_and_ground_state": ["The learned potential PET-OMat, first guess at the structure, which DFT may not use (4 atoms): 8 s on 4 vCPUs (AMD EPYC).", "r²SCAN single point, 14 runs: from 6 s (4 atoms, 144 k-points, spin-polarised) to 52 s (8 atoms, 720 k-points, spin-polarised) on 4 vCPUs (AMD EPYC), summing to 4.5 min.", "r²SCAN single point, 2 runs (8 atoms, 500 k-points, spin-polarised, light settings): 17 to 27 s each on 16 vCPUs (AMD EPYC).", "r²SCAN relaxation, 2 runs (4 atoms, spin-polarised): 16 s (600 k-points, 4 steps) and 29 s (9×9×9 k-mesh, 6 steps) on 4 vCPUs (AMD EPYC).", "r²SCAN relaxation, 3 runs (spin-polarised, 5 steps): from 17 s (8 atoms, 300 k-points) to 21 s (8 atoms, 288 k-points) on 16 vCPUs (AMD EPYC), summing to 59 s.", "r²SCAN single point with band energies (8 atoms, 720 k-points, bands at 186 k-points, spin-polarised): 24 s on 16 vCPUs (Intel Xeon).", "r²SCAN single point with density of states (8 atoms, 245 k-points, 1,960-point k-mesh for the density of states, spin-polarised): 16 s on 16 vCPUs (AMD EPYC).", "r²SCAN+SOC single point with density of states (8 atoms, 245 k-points, 1,960-point k-mesh for the density of states): 46 s on 16 vCPUs (AMD EPYC).", "Together these used 72 vCPU-minutes."]}}